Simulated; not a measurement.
{"series": "Al(C2H5)3Cl* + Ti(CH3)Cl2* → Al(C2H5)2Cl* + Ti(C2H5)(CH3)Cl2*, on the clean faces of conductors", "what_changes": "the face", "about": "These values are gathered from the members' own records, and the series may have further members that aren't given here. A pair of members is compared in the methods that have both. The methods disagree on it if two put it in opposite orders, each by more than any stated margin, and it's otherwise too close to tell if one is within that margin. Signs are counted likewise. A percentage is null where the mean size is within the margin. Agreement between methods doesn't show that they're right.", "quantities": [{"quantity": "the reaction's energy, in eV", "methods_and_checks": ["Plane-wave PAW DFT. rev-vdW-DF2 made the structures and vibrations, from starts that learned potentials proposed, and r²SCAN+rVV10, optB88-vdW and RPBE are single points on those structures. optB88-vdW is close kin to rev-vdW-DF2, so their agreement shows little, and RPBE has no dispersion, so it binds large fragments too weakly. A star marks what is adsorbed. Each fragment is alone in its cell on a clean face, where a film that grows is crowded and rough. Energies are electronic, with no zero-point energy unless they say so. Against 9 binding energies of H, O and small molecules on Ru, Rh and Ir, derived from measurements, the mean absolute error was 0.33 eV (29% of the mean size) in rev-vdW-DF2, 0.49 (43%) in r²SCAN+rVV10, 0.33 (29%) in optB88-vdW and 0.29 (25%) in RPBE. In rev-vdW-DF2, all of them were too strong. RPBE's error is mostly that of NH₃ and two alkanes, which it binds too weakly or not at all. In rev-vdW-DF2, 7 differences between them of over 0.2 eV (0.61 on average) were 25% off, and 100% had the right sign. So rev-vdW-DF2 missed our pass mark (0.2 eV and 25%, with differences under 50% off and 85% right in sign). Trends between faces are barely tested. No measured case had a halogen, a precursor or a large ligand, or was on Mo or a compound. In all 26 whole reactions that were checked against tabulated enthalpies (of metal halides, carbonyls and RuO₄), all four methods put the way from the gaseous precursor to the film too far uphill, by a mean 1.6 to 1.9 eV a molecule (47% to 57% of the mean size). Their spread doesn't show this error, and how it's shared among the steps is unknown."], "members": [{"member": "Al₃Ti(110)", "note": "Ti(CH3)Cl2* has a moment in r²SCAN+rVV10 that differs from rev-vdW-DF2's by over 2 μB, so that energy may include the slab's own magnetism.", "rev-vdW-DF2": -0.6, "r²SCAN+rVV10": -0.55, "optB88-vdW": -0.47, "RPBE": -0.16}, {"member": "γ-TiAl(110)", "note": "Ti(CH3)Cl2* has a moment, but r²SCAN+rVV10 would make the whole slab a magnet. So that method ran without spin, and its energy includes rev-vdW-DF2's change with spin, of -0.01 eV. Ti(CH3)Cl2* has a moment in RPBE that differs from rev-vdW-DF2's by over 2 μB, so that energy may include the slab's own magnetism.", "rev-vdW-DF2": -0.79, "r²SCAN+rVV10": -1.0, "optB88-vdW": -0.65, "RPBE": -0.31}], "agreement": {"margin": 0.05, "all methods but RPBE": {"on_each_member's_sign": {"agree": 2, "disagree": 0}, "on_each_pair's_order": {"agree": 1, "disagree": 0}}, "all methods": {"on_each_member's_sign": {"agree": 2, "disagree": 0}, "on_each_pair's_order": {"agree": 1, "disagree": 0}}, "r²SCAN+rVV10 against rev-vdW-DF2": {"on_each_member's_sign": {"agree": 2, "disagree": 0}, "on_each_pair's_order": {"agree": 1, "disagree": 0}, "mean_difference": -0.08, "mean_absolute_difference_as_percent_of_the_mean_size": 18.7, "mean_absolute_difference_in_changes_between_members_as_percent_of_their_mean_size": 136.8}, "optB88-vdW against rev-vdW-DF2": {"on_each_member's_sign": {"agree": 2, "disagree": 0}, "on_each_pair's_order": {"agree": 1, "disagree": 0}, "mean_difference": 0.135, "mean_absolute_difference_as_percent_of_the_mean_size": 19.4, "mean_absolute_difference_in_changes_between_members_as_percent_of_their_mean_size": 5.3}, "RPBE against rev-vdW-DF2": {"on_each_member's_sign": {"agree": 2, "disagree": 0}, "on_each_pair's_order": {"agree": 1, "disagree": 0}, "mean_difference": 0.46, "mean_absolute_difference_as_percent_of_the_mean_size": 66.2, "mean_absolute_difference_in_changes_between_members_as_percent_of_their_mean_size": 21.1}}}, {"quantity": "the barrier, as the rise from the reactants to the highest of them, the top and the products, in eV", "methods_and_checks": ["Plane-wave PAW DFT. rev-vdW-DF2 made the structures and vibrations, from starts that learned potentials proposed, and r²SCAN+rVV10, optB88-vdW and RPBE are single points on those structures. optB88-vdW is close kin to rev-vdW-DF2, so their agreement shows little, and RPBE has no dispersion, so it binds large fragments too weakly. A star marks what is adsorbed. Each fragment is alone in its cell on a clean face, where a film that grows is crowded and rough. Energies are electronic, with no zero-point energy unless they say so. Against 15 barriers of small molecules on Ru, Rh, Ir and NiAl, derived from measurements (three are those of functionals that match molecular beams, one of them RPBE), the mean absolute error was 0.41 eV (46% of the mean size) in rev-vdW-DF2, 0.50 (55%) in r²SCAN+rVV10, 0.35 (39%) in optB88-vdW and 0.16 (18%) in RPBE. On average rev-vdW-DF2 put the 7 from the gas 0.56 eV (77%) too low, the 5 splittings on the surface 0.29 eV (31%) too low and the 3 recombinations 0.28 eV (22%) too high. In rev-vdW-DF2, 29 differences between them of over 0.2 eV (0.87 on average) were 58% off, and 86% had the right sign. So rev-vdW-DF2 missed our pass mark (0.2 eV and 25%, with differences under 50% off and 85% right in sign). RPBE met it. Trends between faces are barely tested. No measured case had a halogen, a precursor or a large ligand, or was on Mo or a silicide. In all 26 whole reactions that were checked against tabulated enthalpies (of metal halides, carbonyls and RuO₄), all four methods put the way from the gaseous precursor to the film too far uphill, by a mean 1.6 to 1.9 eV a molecule (47% to 57% of the mean size). Their spread doesn't show this error, and how it's shared among the steps is unknown."], "members": [{"member": "Al₃Ti(110)", "note": "Ti(CH3)Cl2* has a moment in r²SCAN+rVV10 that differs from rev-vdW-DF2's by over 2 μB, so that energy may include the slab's own magnetism. ", "rev-vdW-DF2": 0.44, "r²SCAN+rVV10": 0.52, "optB88-vdW": 0.46, "RPBE": 0.85}, {"member": "γ-TiAl(110)", "note": "Ti(CH3)Cl2* has a moment, but r²SCAN+rVV10 would make the whole slab a magnet. So that method ran without spin, and its energy includes rev-vdW-DF2's change with spin, of -0.01 eV. Ti(CH3)Cl2* has a moment in RPBE that differs from rev-vdW-DF2's by over 2 μB, so that energy may include the slab's own magnetism.", "rev-vdW-DF2": 0.31, "r²SCAN+rVV10": 0.23, "optB88-vdW": 0.34, "RPBE": 0.74}], "agreement": {"margin": 0.05, "all methods but RPBE": {"on_each_member's_sign": {"agree": 2, "disagree": 0}, "on_each_pair's_order": {"agree": 1, "disagree": 0}}, "all methods": {"on_each_member's_sign": {"agree": 2, "disagree": 0}, "on_each_pair's_order": {"agree": 1, "disagree": 0}}, "r²SCAN+rVV10 against rev-vdW-DF2": {"on_each_member's_sign": {"agree": 2, "disagree": 0}, "on_each_pair's_order": {"agree": 1, "disagree": 0}, "mean_difference": 0.0, "mean_absolute_difference_as_percent_of_the_mean_size": 21.3, "mean_absolute_difference_in_changes_between_members_as_percent_of_their_mean_size": 123.1}, "optB88-vdW against rev-vdW-DF2": {"on_each_member's_sign": {"agree": 2, "disagree": 0}, "on_each_pair's_order": {"agree": 1, "disagree": 0}, "mean_difference": 0.025, "mean_absolute_difference_as_percent_of_the_mean_size": 6.7, "mean_absolute_difference_in_changes_between_members_as_percent_of_their_mean_size": 7.7}, "RPBE against rev-vdW-DF2": {"on_each_member's_sign": {"agree": 2, "disagree": 0}, "on_each_pair's_order": {"agree": 1, "disagree": 0}, "mean_difference": 0.42, "mean_absolute_difference_as_percent_of_the_mean_size": 112.0, "mean_absolute_difference_in_changes_between_members_as_percent_of_their_mean_size": 15.4}}}]}